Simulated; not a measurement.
{"material": "I4/mmm WSi₂(001) on P4/nmm PaAs₂(001)", "family": "joints between two conductors", "design": {"substrate": "PaAs2", "film": "WSi2", "fit": 1}, "method": "One abrupt interface between two stoichiometric slabs in vacuum, at 0 K, with the film strained to the substrate. Indices are on the axes of each space group's standard setting. Each crystal was relaxed beforehand in r²SCAN+rVV10 in VASP. The learned potential PET-MAD ranked its faces and endings, and with D3 chose the arrangement, and but for magnetic metals and some other magnets set the film's thinning and inner displacements and each slab's far face, which DFT holds as they are. r²SCAN+rVV10 in our DFT code (PAW, 480 eV, dipole correction) relaxed up to 6 Å on each side of the interface, and the same atoms of each slab alone, for up to three pairs of endings. The values are those of the pair with the highest work of separation less the cost of its two cuts, which is the potential's less what the bare slabs gain in DFT.", "check_against_measurements": {"summary": "The works were compared with published values for 30 pairs. The 6 pairs of solid elements, whose values rest on estimated surface energies, were 0.27 J/m² off (root mean square), but the 24 of a metal on a carbide, nitride or boride, mostly measured as liquid drops and then raised by 28% (the median by which the solid metals' calculated surface energies exceed their liquids' measured surface tensions), were 1.3 J/m² too high on average, and their differences hardly beat predicting none (1.15 against 1.26 J/m²). The work functions of 41 faces, nearly all of elements, were 0.31 eV off, and 0.11 eV too low on average. Works between other compounds, and the distance, are unchecked. About a fifth of the library was added after this comparison: most of its magnets, ordered alloys and semimetals, every crystal of over 24 atoms, and those with Pr, Nd or a noble gas.", "properties": {"work of separation": {"bar": "missed, with an error in a change of 1.18 J/m², against a bar of 0.45 and 1.44 for predicting no change", "least_change_taken_as_resolved": "1.45 J/m²"}, "contact potential": {"bar": "missed, with an error in a change of 0.41 eV, against a bar of 0.30 and 0.82 for predicting no change", "least_change_taken_as_resolved": "0.45 eV"}}}, "warnings": ["Nothing tests how far the two crystals would react in time, or whether this interface could be grown. Other faces, endings or oxygen contents can give very different values."], "substrate": {"formula": "PaAs2", "space_group": "P4/nmm", "lattice_lengths_A": [3.998, 3.998, 8.139], "face": "(001)", "cells_in_the_ending": 1, "outer_planes_before_relaxing": "As, Pa at 0.7 Å, As₂ at 2.9 Å", "on_the_relaxed_bare_face": "each element's outermost atom lies at a depth of 0.0 Å for As and 0.8 Å for Pa", "bare_work_function_eV": 4.65}, "film": {"formula": "WSi2", "space_group": "I4/mmm", "lattice_lengths_A": [3.204, 3.204, 7.795], "face": "(001)", "cells_in_the_ending": 1, "outer_planes_before_relaxing": "Si, W at 1.3 Å, Si at 2.6 Å", "on_the_relaxed_bare_face": "each element's outermost atom lies at a depth of 0.0 Å for Si and 1.3 Å for W", "note": "The lattice lengths are the unstrained crystal's, and the bare levels the strained film's.", "bare_work_function_eV": 4.66}, "fit": "8 cells of WSi₂(001) on 5 of PaAs₂(001), with [1-10] along [120], in 79.9 Å² and 132 atoms; the film is strained by −1.4% and −1.4% in the plane and +0.7% along its normal", "values": {"work_of_separation_J_per_m2": 1.9, "shortest_distance_across_A": 2.39, "contact_potential_eV": 0.01}, "standard_errors": {}, "definitions": {"work_of_separation_J_per_m2": "The energy to part the interface into two relaxed slabs, with the film still strained.", "shortest_distance_across_A": "The shortest distance between an atom of the substrate and one of the film.", "contact_potential_eV": "The film's work function less the substrate's, on the bare faces that join."}, "search": ["the learned potential PET-MAD, with D3's dispersion, relaxed 32 placings, and has a work of separation of 1.84 J/m² for this one", "PaAs₂ ends, before relaxing and in one cell of its face, in As, Pa at 0.7 Å, As₂ at 2.9 Å", "WSi₂ ends, before relaxing and in one cell of its face, in Si, W at 1.3 Å, Si at 2.6 Å"], "other_endings": [], "bonding": "shortest distance across 2.39 Å (Si–As, the film's atom first); contacts within 1.17 times their covalent radii and 0.7 Å of both atoms' shortest: Si–As 5.0 per nm² at 2.39–2.41 Å, Si–Pa 5.0 per nm² at 2.88–2.89 Å, W–As 1.3 per nm² at 3.05 Å, W–Pa 1.3 per nm² at 4.11 Å", "structure": {"cell_A": [[3.998, 7.995, 0.0], [-7.995, 3.998, 0.0], [0.0, 0.0, 40.32]], "symbols": "As Pa As As Pa As As Pa As As Pa As As Pa As As Pa As As Pa As As Pa As As Pa As As Pa As As Pa As As Pa As As Pa As As Pa As As Pa As As Pa As As Pa As As Pa As As Pa As As Pa As Si W Si Si W Si Si W Si Si W Si Si W Si Si W Si Si W Si Si W Si Si W Si Si W Si Si W Si Si W Si Si W Si Si W Si Si W Si Si W Si Si W Si Si W Si Si W Si Si W Si Si W Si Si W Si Si W Si Si W Si", "substrate_atoms": 60, "positions_from_the_learned_potential_A": [[-2.01, 4.0, 6.9], [-4.0, 6.0, 7.65], [-3.99, 3.99, 9.89], [-2.01, 5.99, 9.89], [-2.0, 4.0, 12.16], [-4.0, 6.0, 12.83], [-2.0, 4.0, 15.09], [-4.0, 6.0, 15.77], [-3.96, 3.99, 17.99], [-1.96, 6.0, 18.07], [-1.99, 4.03, 20.33], [-4.05, 6.01, 20.8], [-2.01, 8.0, 6.9], [-4.0, 10.0, 7.65], [-3.99, 7.99, 9.89], [-2.01, 9.98, 9.89], [-2.0, 8.0, 12.16], [-4.0, 9.99, 12.83], [-2.0, 8.0, 15.09], [-4.0, 9.99, 15.77], [-3.98, 7.99, 18.03], [-2.01, 9.97, 17.99], [-1.94, 8.02, 20.3], [-3.9, 9.99, 20.8], [-6.0, 4.0, 6.9], [-0.0, 2.0, 7.65], [-3.99, 11.99, 9.89], [-6.01, 5.99, 9.89], [-6.0, 4.0, 12.16], [0.0, 2.0, 12.83], [-6.0, 4.0, 15.09], [0.0, 2.0, 15.77], [-3.97, 11.96, 17.99], [-6.02, 5.98, 17.99], [-5.97, 4.0, 20.18], [0.02, 1.93, 20.8], [1.99, 4.0, 6.9], [-0.0, 6.0, 7.65], [0.0, 3.99, 9.89], [1.99, 5.99, 9.89], [2.0, 4.0, 12.16], [-0.0, 6.0, 12.83], [2.0, 4.0, 15.09], [-0.0, 6.0, 15.77], [-0.01, 4.02, 18.07], [1.96, 5.97, 18.07], [-6.0, 7.98, 20.3], [0.04, 6.01, 21.43], [1.99, 8.0, 6.9], [-4.0, 2.0, 7.65], [0.0, 7.99, 9.89], [-2.01, 1.99, 9.89], [2.0, 8.0, 12.16], [-4.0, 2.0, 12.83], [2.0, 8.0, 15.09], [-4.0, 2.0, 15.77], [0.02, 7.94, 18.07], [-2.01, 2.0, 18.04], [2.05, 7.97, 20.29], [-3.97, 2.07, 20.8], [-1.95, 7.01, 33.42], [-3.95, 8.01, 32.11], [-1.95, 7.01, 30.86], [-3.95, 8.01, 29.54], [-1.95, 7.01, 28.24], [-3.95, 8.01, 26.94], [-1.95, 6.99, 25.62], [-3.95, 8.01, 24.41], [-2.01, 6.98, 23.04], [-3.95, 3.01, 33.42], [-5.95, 4.01, 32.11], [-3.95, 3.01, 30.86], [-5.95, 4.01, 29.54], [-3.95, 3.01, 28.24], [-5.95, 4.01, 26.94], [-3.96, 3.0, 25.63], [-5.95, 4.01, 24.3], [-3.96, 2.97, 23.04], [-0.95, 4.01, 33.42], [-2.95, 5.01, 32.11], [-0.95, 4.01, 30.86], [-2.95, 5.01, 29.54], [-0.95, 4.01, 28.24], [-2.95, 5.0, 26.94], [-0.94, 4.01, 25.62], [-2.94, 4.99, 24.36], [-0.93, 3.96, 23.04], [2.05, 5.01, 33.42], [0.05, 6.01, 32.11], [2.05, 5.01, 30.86], [0.05, 6.01, 29.54], [2.04, 5.01, 28.24], [0.05, 6.01, 26.94], [2.04, 5.02, 25.62], [0.05, 6.01, 24.34], [2.1, 5.03, 23.03], [1.05, 8.01, 33.42], [-0.95, 9.01, 32.11], [1.05, 8.01, 30.86], [-0.95, 9.01, 29.54], [1.04, 8.01, 28.24], [-0.96, 9.0, 26.94], [1.03, 8.01, 25.62], [-0.97, 8.99, 24.36], [1.03, 8.06, 23.03], [0.05, 1.01, 33.42], [-1.95, 2.01, 32.11], [0.05, 1.01, 30.86], [-1.95, 2.01, 29.54], [0.04, 1.01, 28.24], [-1.95, 2.01, 26.94], [0.06, 1.02, 25.63], [-1.95, 2.01, 24.41], [0.05, 1.05, 23.05], [-4.95, 6.01, 33.42], [1.05, 3.01, 32.11], [-4.95, 6.01, 30.86], [1.04, 3.01, 29.54], [-4.95, 6.01, 28.24], [1.05, 3.02, 26.94], [-4.94, 6.0, 25.63], [1.07, 3.03, 24.36], [-4.91, 6.0, 23.05], [-2.95, 10.01, 33.42], [3.04, 7.01, 32.11], [-2.95, 10.01, 30.86], [3.04, 7.01, 29.54], [-2.95, 10.01, 28.24], [3.04, 7.01, 26.94], [-2.96, 10.02, 25.63], [3.03, 7.03, 24.36], [-3.0, 10.01, 23.05]], "relaxed_positions_A": [[-2.01, 4.0, 6.9], [-4.0, 6.0, 7.65], [-3.99, 3.99, 9.89], [-2.01, 5.99, 9.89], [-2.0, 4.0, 12.16], [-4.0, 6.0, 12.83], [-2.0, 4.0, 15.09], [-4.0, 6.0, 15.77], [-3.99, 4.01, 18.0], [-2.0, 6.0, 18.06], [-2.01, 4.01, 20.35], [-4.05, 5.99, 20.84], [-2.01, 8.0, 6.9], [-4.0, 10.0, 7.65], [-3.99, 7.99, 9.89], [-2.01, 9.98, 9.89], [-2.0, 8.0, 12.16], [-4.0, 9.99, 12.83], [-2.0, 8.0, 15.09], [-4.0, 9.99, 15.77], [-4.01, 7.99, 18.04], [-1.99, 10.0, 18.0], [-1.99, 8.01, 20.32], [-3.95, 10.0, 20.84], [-6.0, 4.0, 6.9], [-0.0, 2.0, 7.65], [-3.99, 11.99, 9.89], [-6.01, 5.99, 9.89], [-6.0, 4.0, 12.16], [0.0, 2.0, 12.83], [-6.0, 4.0, 15.09], [0.0, 2.0, 15.77], [-3.98, 11.98, 17.99], [-6.01, 5.99, 18.0], [-5.99, 3.99, 20.19], [0.01, 1.94, 20.84], [1.99, 4.0, 6.9], [-0.0, 6.0, 7.65], [0.0, 3.99, 9.89], [1.99, 5.99, 9.89], [2.0, 4.0, 12.16], [0.0, 6.0, 12.83], [2.0, 4.0, 15.09], [0.0, 6.0, 15.77], [-0.02, 4.0, 18.06], [1.99, 5.98, 18.05], [-6.01, 7.98, 20.33], [0.01, 6.01, 21.3], [1.99, 8.0, 6.9], [-4.0, 2.0, 7.65], [0.0, 7.99, 9.89], [-2.01, 1.99, 9.89], [2.0, 8.0, 12.16], [-4.0, 2.0, 12.83], [2.0, 8.0, 15.09], [-4.0, 2.0, 15.77], [-0.0, 7.99, 18.05], [-1.99, 2.02, 18.04], [2.01, 7.98, 20.3], [-4.0, 2.04, 20.84], [-1.95, 7.01, 33.46], [-3.96, 8.01, 32.14], [-1.96, 7.01, 30.89], [-3.96, 8.01, 29.58], [-1.96, 7.01, 28.28], [-3.96, 8.01, 26.95], [-1.96, 6.99, 25.64], [-3.95, 8.01, 24.42], [-1.99, 6.94, 22.99], [-3.95, 3.01, 33.46], [-5.95, 4.01, 32.14], [-3.95, 3.01, 30.89], [-5.96, 4.01, 29.58], [-3.96, 3.01, 28.28], [-5.96, 4.01, 26.96], [-3.97, 2.99, 25.65], [-5.96, 4.01, 24.3], [-3.97, 3.01, 23.05], [-0.95, 4.01, 33.46], [-2.96, 5.01, 32.14], [-0.96, 4.01, 30.89], [-2.96, 5.01, 29.58], [-0.96, 4.01, 28.28], [-2.95, 5.0, 26.95], [-0.94, 4.01, 25.64], [-2.95, 4.98, 24.37], [-0.89, 3.98, 23.0], [2.04, 5.01, 33.46], [0.04, 6.01, 32.14], [2.04, 5.01, 30.89], [0.04, 6.01, 29.58], [2.04, 5.01, 28.28], [0.04, 6.01, 26.95], [2.04, 5.02, 25.64], [0.04, 6.01, 24.36], [2.07, 5.07, 23.0], [1.04, 8.01, 33.46], [-0.96, 9.01, 32.14], [1.04, 8.01, 30.89], [-0.96, 9.01, 29.58], [1.04, 8.01, 28.28], [-0.96, 9.0, 26.95], [1.03, 8.01, 25.64], [-0.98, 9.0, 24.37], [0.99, 8.04, 22.99], [0.04, 1.01, 33.46], [-1.96, 2.01, 32.14], [0.04, 1.01, 30.89], [-1.96, 2.01, 29.58], [0.04, 1.01, 28.28], [-1.96, 2.01, 26.95], [0.06, 1.03, 25.66], [-1.96, 2.01, 24.42], [0.06, 1.02, 23.05], [-4.95, 6.01, 33.46], [1.04, 3.01, 32.14], [-4.95, 6.01, 30.89], [1.04, 3.01, 29.58], [-4.96, 6.01, 28.28], [1.04, 3.02, 26.95], [-4.94, 5.99, 25.66], [1.07, 3.02, 24.38], [-4.96, 5.99, 23.05], [-2.95, 10.0, 33.46], [3.04, 7.01, 32.14], [-2.96, 10.0, 30.89], [3.04, 7.01, 29.58], [-2.96, 10.01, 28.28], [3.03, 7.01, 26.95], [-2.97, 10.02, 25.65], [3.03, 7.03, 24.38], [-2.97, 10.03, 23.04]], "largest_force_eV_per_A": 0.043}, "run_times": ["structure search with the learned potential PET-MAD and D3 (132 atoms): 136 s on 16 vCPUs (AMD EPYC).", "r²SCAN+rVV10 relaxation of a slab in our DFT code, 2 runs (60 to 132 atoms): 340 to 2,594 s each on 16 vCPUs (AMD EPYC, Intel Xeon).", "r²SCAN+rVV10 single point of a slab in our DFT code, 2 runs (60 to 132 atoms): 475 to 1,800 s each on 16 vCPUs (AMD EPYC).", "r²SCAN+rVV10 relaxation of a slab in our DFT code (72 atoms): 45 s on 16 vCPUs (AMD EPYC).", "r²SCAN+rVV10 single point of a slab in our DFT code (72 atoms): 53 s on 16 vCPUs (AMD EPYC)."]}